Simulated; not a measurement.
{"formula": "Ce3Al", "space_group": "P2_1/m", "property": "Bader charges", "method": {"name": "r²SCAN, with Bader's analysis of the density", "program": "our DFT code", "known_error": "In our tests on over 100 crystals, our DFT code's and VASP's mean charges of an element differed by 0.01 e in the median, and by about 0.3 e at most, in perchlorates, where our DFT code's match a calculation with all the electrons."}, "notes": ["Sites are numbered by element in the order of the structure's list, and are given only where an element's atoms differ by 0.05 e or more.", "A Bader charge is not an oxidation state: in a salt it's usually smaller, and in an alloy it also counts how the atoms share the space.", "Our own script averages the atoms' charges, and gives any maximum of the density on a bond between two like atoms of a non-metal or metalloid to those atoms.", "Electrons between the atoms, as in an electride, count as an atom's unless the density has a maximum there.", "The remaining notes are on the crystal's structure and ground state.", "A real form can lie above another if it is made at high pressure or temperature. DFT can also misrank two forms, as r²SCAN puts rutile above anatase, and hcp Co above bcc.", "r²SCAN leaves the 4f electron of trivalent Ce at the Fermi level, which can make an insulator a metal. A partly filled 4f shell has several states in r²SCAN, and a calculation can end in one that is up to 0.1 eV per atom above the lowest.", "r²SCAN can give a metal moments that are too large, or that the real one lacks, and can choose the wrong order."], "caution": "The crystal's structure or ground state is in some doubt; see the notes after the results.", "values": {"mean_charges_e": {"Ce": 0.38, "Al": -1.14}, "charges_of_unlike_sites_e": {"Ce1": 0.46, "Ce2": 0.39, "Ce3": 0.4, "Ce4": 0.31, "Ce5": 0.31, "Ce6": 0.41, "Al1": -1.21, "Al2": -1.08}, "mean_basin_volumes_Å3": {"Ce": 26.3, "Al": 26.5}}, "structure": {"cell": {"a": 6.755, "b": 5.264, "c": 11.866, "beta": 91.08}, "sites": [["Ce", "2e", 0.0129, 0.25, 0.1747], ["Ce", "2e", 0.2252, 0.25, 0.4275], ["Ce", "2e", 0.2755, 0.25, 0.8962], ["Ce", "2e", 0.5023, 0.25, 0.7044], ["Ce", "2e", 0.7571, 0.25, 0.8952], ["Ce", "2e", 0.7726, 0.25, 0.4236], ["Al", "2e", 0.0047, 0.25, 0.6673], ["Al", "2e", 0.499, 0.25, 0.1561]], "relaxed_in": "r²SCAN", "starting_structure": "a calculated one from the Materials Project"}, "ground_state": {"method": "r²SCAN", "program": "our DFT code", "energy_above_hull_meV_per_atom": 10, "magnetic_order": "ferromagnetic", "kind_of_order_is_decided_in_this_method": false}, "notes_on_the_results": {"notes": ["The remaining notes are on the crystal's structure and ground state.", "The crystal lies 10 meV per atom above another structure of this formula, one from the Materials Project in space group Pm-3m.", "The magnetic order is undecided, since the lowest states are too close to rank with confidence."]}, "run_times": {"this_property": ["Our DFT code, r²SCAN single point with Bader charges (16 atoms, 240 k-points, spin-polarised): 5.2 min on 16 vCPUs (AMD EPYC)."]}}